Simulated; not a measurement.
{"formula": "Zr5AgGe3", "space_group": "P6_3/mcm", "property": "relaxed structure and formation energy", "method": {"name": "r²SCAN", "program": "dft", "known_error": "On alloys and other crystals with few anions or none in our tests, it missed measured formation enthalpies by 0.05 eV per atom and volumes by 1.5% on average. Its competing phases and elements may have used any of our builds. Put on one zero, their energies agreed within 0.13 meV per atom in nine of ten, but about one magnetic run in fifty ended in another state."}, "notes": ["A learned potential took the relaxation's first steps, and DFT finished it. No distortion of lower symmetry was looked for, except any that an order of spins or orbitals brings, so the crystal may be unstable against one.", "The hull is built from a list of measured and predicted phases of these elements, in the same method. Most of those were relaxed by a learned potential and then loosely by DFT, which in a few left the potential's cell as it was.", "In our tests the cohesive energies of 22 transition metals missed by 0.4 eV per atom on average, and a compound carries its elements' errors in proportion.", "The states at the Fermi level are averaged over about 0.1 eV.", "A label such as Zr1 counts that element's sites, in the structure's order.", "The formation energy is relative to ω-Zr (lower in r²SCAN than its usual form), fcc Ag and diamond Ge.", "Our list of phases has no other structure of this formula, so none was compared."], "values": {"formation_energy_eV_per_atom": -0.677, "energy_above_hull_meV_per_atom": 100, "cohesive_energy_eV_per_atom": 5.45, "band_gap_eV": 0.0, "states_at_fermi_level_per_eV_per_atom": 0.38, "unenhanced_sommerfeld_coefficient_mJ_per_K2_per_mol_of_atoms": 0.91, "density_g_per_cm3": 7.49, "volume_Å3_per_atom": 19.25, "magnetic_order": "none", "dimensions_of_bonding": 3, "is_polar": false, "nearest_neighbours_Å": {"Zr–Ge": 2.79, "Zr–Ag": 2.85, "Zr–Zr": 2.86}, "neighbours": {"Zr1": "8 Zr (2 at 2.86 and 6 at 3.29 Å) and 6 Ge at 3.01 Å", "Zr2": "5 Ge (1 at 2.79, 2 at 2.84 and 2 at 2.93 Å), 2 Ag at 2.85 Å and 4 Zr at 3.29 Å", "Ag": "6 Zr at 2.85 Å, 2 Ag at 2.86 Å and 6 Ge at 3.41 Å", "Ge": "9 Zr at 2.79 to 3.01 Å and 2 Ag at 3.41 Å"}, "shortest_distances_of_other_pairs_Å": {"Ge–Ge": 3.59}, "lowest_mixture_of_other_formulas": [{"formula": "Zr5Ge3", "space_group": "P6_3/mcm", "share_of_atoms": 0.889, "formation_energy_eV_per_atom": -0.874, "structure_is_from": "the Materials Project"}, {"formula": "Ag", "share_of_atoms": 0.111}], "energy_above_that_mixture_meV_per_atom": 100}, "structure": {"cell": {"a": 8.361, "c": 5.723}, "sites": [["Zr", "4d", "1/3", "2/3", 0], ["Zr", "6g", 0.2955, 0, 0.25], ["Ag", "2b", 0, 0, 0], ["Ge", "6g", 0.6295, 0, 0.25]], "relaxed_in": "r²SCAN", "before_relaxation": {"source": "a guess, made by putting other elements into another crystal's structure, and relaxing or resizing it with learned potentials", "space_group": "P6_3/mcm", "cell": {"a": 8.388, "c": 5.705}, "sites": [["Zr", "4d", "1/3", "2/3", 0], ["Zr", "6g", 0.2963, 0, 0.25], ["Ag", "2b", 0, 0, 0], ["Ge", "6g", 0.6308, 0, 0.25]]}}, "notes_on_the_results": {"notes": ["The relaxed crystal is itself among the listed phases, one built by analogy with a form of Zr₅AgPb₃.", "No lower state came from starting with parallel spins."]}, "run_times": {"relaxation_and_ground_state": ["The learned potential PET-MAD, first guess at the structure, which DFT may not use (18 atoms): 12 s on 4 vCPUs (AMD EPYC).", "r²SCAN single point, 3 runs (18 atoms): from 19 s (150 k-points, light settings) to 36 s (324 k-points) on 4 vCPUs (Intel Xeon), summing to 88 s.", "r²SCAN single point, 2 runs (18 atoms, 150 k-points, spin-polarised, light settings): 9 to 12 s each on 16 vCPUs (Intel Xeon).", "r²SCAN relaxation (18 atoms, 175 k-points, 5 steps): 11 s on 16 vCPUs (Intel Xeon).", "r²SCAN single point with band energies (18 atoms, 175 k-points, bands at 78 k-points): 17 s on 16 vCPUs (Intel Xeon).", "Together these used 20 vCPU-minutes."]}}